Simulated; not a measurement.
{"formula": "PbPdPaSe3", "space_group": "P2_1/m", "property": "band gap", "method": {"name": "HSE06, without phonons or spin–orbit coupling", "program": "dft", "known_error": "We have no test on such magnets, and in our tests on four magnetic dioxides of actinides HSE06 missed the measured gap by 0.3 eV on average."}, "notes": ["Whether the gap is direct is judged in the zone of the magnetic cell, which is twice as large as the crystal's primitive cell and folds its bands.", "Spin–orbit coupling, which is left out, may narrow this gap.", "In our tests on 186 insulators with lead, it took 0.3 eV off the gap in the median, and up to 1.4.", "HSE06 with spin–orbit coupling isn't set up here for magnets.", "The remaining notes are on the crystal's structure and ground state.", "Few compounds of Pa have been made, so a missing competing phase is likelier than usual.", "A partly filled 5f shell has several states in r²SCAN, and a calculation can end in one that is up to 0.1 eV per atom above the lowest, with another gap and another ranking of the magnetic orders.", "r²SCAN puts the filled 5f levels of protactinium too high and the empty ones too low, so the real gap may be much wider than r²SCAN's.", "The ground state's band edges weren't searched for again with spin–orbit coupling, so its gap with that may be too wide. The ground state's two gaps alone don't show whether spin–orbit coupling has inverted the bands.", "r²SCAN+rVV10 can choose the wrong magnetic order, or give one to a crystal that really has none."], "caution": "The crystal's structure or ground state is in some doubt; see the notes after the results.", "structure": {"cell": {"a": 7.755, "b": 4.155, "c": 9.95, "beta": 102.4}, "sites": [["Pb", "2e", 0.1982, 0.25, 0.3346], ["Pd", "2e", 0.0538, 0.25, 0.6066], ["Pa", "2e", 0.6863, 0.25, 0.1596], ["Se", "2e", 0.071, 0.25, 0.8639], ["Se", "2e", 0.5775, 0.25, 0.859], ["Se", "2e", 0.7255, 0.25, 0.4461]], "relaxed_in": "r²SCAN+rVV10", "starting_structure": "a calculated one from the Alexandria database"}, "values": {"band_gap_eV": 1.48, "gap_type": "indirect", "least_direct_gap_eV": 1.61, "band_gap_with_spin_orbit_eV": null}, "ground_state": {"method": "r²SCAN+rVV10", "program": "dft", "energy_above_hull_meV_per_atom": 74, "band_gap_eV": 0.41, "band_gap_with_spin_orbit_eV": 0.21, "magnetic_order": "antiferromagnetic"}, "notes_on_the_results": {"notes": ["The remaining notes are on the crystal's structure and ground state.", "The ground state's moments on protactinium are the spins alone, without the orbital moments that spin–orbit coupling brings. The real moments on protactinium, and their order, may be quite different, or they may vanish.", "Against the structure on which the magnetic orders were first compared, the lowest one's relaxation strains the crystal by up to 2.6% and shifts atoms by up to 0.09 Å."]}, "run_times": {"this_property": ["HSE06 single point with band energies, 2 runs (24 atoms, 12 k-points, bands at 10 k-points, spin-polarised): 28 to 29 min each on 32 vCPUs (Intel Xeon).", "PBEsol+U single point, 2 runs (24 atoms, 6 k-points, spin-polarised): 48 s to 15 min each on 4 vCPUs (Intel Xeon).", "PBEsol+U search for the lowest filling of the orbitals (24 atoms, 6 k-points, spin-polarised, light settings): 17 min on 4 vCPUs (Intel Xeon).", "Together these used 33 vCPU-hours."]}}